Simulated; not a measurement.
{"formula": "SrRuO3", "space_group": "C2/m", "property": "Bader charges", "method": {"name": "r²SCAN, with Bader's analysis of the density", "program": "our DFT code", "known_error": "In our tests on over 100 crystals, our DFT code's and VASP's mean charges of an element differed by 0.01 e in the median, and by about 0.3 e at most, in perchlorates, where our DFT code's match a calculation with all the electrons."}, "notes": ["Sites are numbered by element in the order of the structure's list, and are given only where an element's atoms differ by 0.05 e or more.", "A Bader charge is not an oxidation state: in a salt it's usually smaller, and in an alloy it also counts how the atoms share the space.", "Our own script averages the atoms' charges, and gives any maximum of the density on a bond between two like atoms of a non-metal or metalloid to those atoms."], "caution": "The crystal's structure or ground state is in some doubt; see the notes after the results.", "structure": {"cell": {"a": 12.265, "b": 3.174, "c": 6.7, "beta": 100.74}, "sites": [["Sr", "4i", 0.0993, 0, 0.3726], ["Ru", "4i", 0.2993, 0, 0.143], ["O", "4i", 0.1404, 0, 0.0014], ["O", "4i", 0.2496, 0, 0.6985], ["O", "4i", 0.433, 0, 0.334]], "relaxed_in": "r²SCAN", "starting_structure": "a calculated one from the Alexandria database"}, "values": {"mean_charges_e": {"Sr": 1.61, "Ru": 1.67, "O": -1.09}, "charges_of_unlike_sites_e": {"O1": -0.98, "O2": -1.15, "O3": -1.15}, "mean_basin_volumes_Å3": {"Sr": 15.8, "Ru": 10.6, "O": 12.6}}, "ground_state": {"method": "r²SCAN", "program": "our DFT code", "energy_above_hull_meV_per_atom": 131, "magnetic_order": "none"}, "notes_on_the_results": {"notes": ["The remaining notes are on the crystal's structure and ground state.", "The crystal lies 131 meV per atom above another structure of this formula, one from the Materials Project in space group Pnma.", "At its size, the gap in r²SCAN is typically 20 to 40% too narrow, by our tests, and can be under half the real one."]}, "run_times": {"this_property": ["Our DFT code, r²SCAN single point with Bader charges (10 atoms, 360 k-points): 21 s on 4 vCPUs (AMD EPYC)."]}}